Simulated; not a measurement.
{"formula": "Cs2AgF4", "space_group": "Cmce", "property": "relaxed structure and ground state", "method": {"name": "r²SCAN+D4", "program": "dft", "in_general": "The crystal is relaxed with density functional theory in a plane-wave PAW code, using r²SCAN+D4, with spin. That is r²SCAN, a meta-GGA functional, with the D4 correction for dispersion forces. DFT starts from a learned potential's guess (PET-MAD or PET-OMat) where that lies near the starting structure, and from the starting structure too where the guess goes far. A few collinear magnetic orders are tried wherever a moment survives, and the relaxation keeps the starting symmetry unless such an order lowers it. All this is at 0 K, for perfectly ordered crystals, without zero-point energy, spin–orbit coupling or a Hubbard U. D4 adds an attraction between pairs of atoms, whose strength goes by their elements, their numbers of neighbours and their estimated charges, and a term for triples. For many elements the pairs' strength can change abruptly with the number of neighbours, which put steps of up to 40 meV per atom in the energies of their measured crystals as we scaled the cells. Such steps turned up with Be, Na, Mg, K, Ca, Cr, Mn, Fe, Co, Ni, Rb, Sr, Tc, Ru, Pd, In, Sn, Cs, Ba, Eu, Re, Os, Tl and Pb, though seldom with some of them. Smaller ones, of up to about 7 meV per atom, also turned up with some of the other elements, most often Mo and W.", "caveats": ["An early structure has it in I4/mmm. This is the accepted orthorhombic one, with long and short Ag–F bonds in each layer."]}, "notes": ["The dispersion term of r²SCAN+D4 can change abruptly with an atom's number of neighbours. As we scaled measured crystals' cells, this put steps of up to 5 meV per atom in the energies of some with Cs. We didn't check this crystal or its elements' references for such a step. One could make its cell and energy wrong."], "values": {"volume_Å3_per_atom": 21.04, "density_g_per_cm3": 5.07, "formation_energy_eV_per_atom": -2.334, "band_gap_eV": 0.72, "least_direct_gap_eV": 1.26, "magnetic_order": "ferromagnetic", "net_spin_moment_μB_per_formula_unit": 1.0, "largest_atomic_spin_moment_μB": 0.56}, "structure": {"cell": {"a": 14.281, "b": 6.423, "c": 6.422}, "sites": [["Cs", "8d", 0.3567, 0, 0], ["Ag", "4a", 0, 0, 0], ["F", "8d", 0.1495, 0, 0], ["F", "8f", 0, 0.2315, 0.2315]], "relaxed_in": "r²SCAN+D4", "starting_structure": "a calculated one from the Materials Project", "before_relaxation": {"space_group": "Cmce", "cell": {"a": 14.291, "b": 6.435, "c": 6.434}, "sites": [["Cs", "8d", 0.3566, 0, 0], ["Ag", "4a", 0, 0, 0], ["F", "8d", 0.1494, 0, 0], ["F", "8f", 0, 0.2325, 0.2307]]}}, "notes_on_the_results": {"notes": ["Relaxed Cs₂AgF₄: space group Cmce, 14 atoms in the primitive cell, 21.04 Å³ per atom, 5.07 g/cm³", "Neighbours: Cs has 9 F (1 at 2.96, 4 at 3.06 and 4 at 3.21 Å). Ag has 6 F (2 at 2.10, 2 at 2.14 and 2 at 2.44 Å) [AgF₆ octahedron, uneven bonds]. F1 has 1 Ag at 2.14 Å and 5 Cs (1 at 2.96 and 4 at 3.21 Å). F2 has 2 Ag at 2.10 and 2.44 Å (180° apart) and 4 Cs at 3.06 Å. The shortest Cs–Ag distance is 3.81 Å.", "DFT ends in this structure both from the starting structure and from a learned potential's guess.", "Formation energy: −2.334 eV per atom, from bcc Cs (space group Im-3m), fcc Ag (space group Fm-3m) and F₂ molecules.", "Magnetism: undecided, since the lowest states are too close to rank with confidence. One has opposed spins and no net moment, and the results here are for another, which is ferromagnetic, with a net moment of 1.00 μB per formula unit (μ₀M = 0.079 T). The pairs that F bridges at over 140° are Ag–F–Ag at 4.54 Å (180°). The moments within atomic spheres, whose radii are about 0.4 of each atom's shortest bond and so grow with it, are Ag 0.56, F1 0.11, F2 0.11 μB.", "This is the lowest state found from ten collinear starts. On the structure relaxed from parallel spins, rougher runs with fewer k-points give the states these energies in meV per Ag, by the share of Ag–Ag pairs that are opposed: parallel, 0; none at 4.54 Å and all at 7.83 Å, +0.1; 1/4 at 4.54 Å and 1/4 at 7.83 Å, +4.0; half at 4.54 Å and none at 7.83 Å, +8.0; all at 4.54 Å and all at 7.83 Å, +27. With the full k-points, and relaxed only where that promised a gain, the best other state lies 0.1 meV per Ag higher. In the rougher runs, an opposed order at +4.0 meV per Ag has a gap in r²SCAN+D4 that is 0.13 eV wider than parallel spins'. The list leaves out further states, from +8.0 up.", "Band gap (r²SCAN+D4): 0.72 eV, from the top of the valence bands at Γ in the majority spin to the bottom of the conduction bands at the zone-boundary point k = (1, 0, 0.5) in the other. The least direct gap within one spin is 1.26 eV, at a point near k = (0, 0.2, 0.24). Here k is in the reciprocal axes of the conventional cell."]}, "run_times": {"this_calculation": ["r²SCAN+D4 single point, 7 runs (14 atoms): from 8 s (48 k-points, light settings) to 22 s (36 k-points, spin-polarised) on 4 vCPUs, summing to 1.8 min.", "r²SCAN+D4 single point, 10 runs (spin-polarised): from 7 s to 19 s (both of those: 28 atoms, 24 k-points, light settings) on 16 vCPUs, summing to 2.2 min.", "r²SCAN+D4 relaxation, 2 runs (14 atoms, spin-polarised): 7 s (36 k-points, 2 steps) and 13 s (72 k-points, 8 steps) on 16 vCPUs (AMD EPYC).", "r²SCAN+D4 single point with band energies, 4 runs (14 atoms, 128 k-points, spin-polarised): from 7 s (bands at 22 k-points) to 61 s (bands at 97 k-points) on 16 vCPUs, summing to 96 s.", "Together these used 74 vCPU-minutes."]}}